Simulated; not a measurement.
{"formula": "La2Sc3", "space_group": "R-3m", "property": "Bader charges", "method": {"name": "r²SCAN, with Bader's analysis of the density", "program": "our DFT code", "known_error": "In our tests on over 100 crystals, our DFT code's and VASP's mean charges of an element differed by 0.01 e in the median, and by about 0.3 e at most, in perchlorates, where our DFT code's match a calculation with all the electrons."}, "notes": ["Sites are numbered by element in the order of the structure's list, and are given only where an element's atoms differ by 0.05 e or more.", "A Bader charge is not an oxidation state: in a salt it's usually smaller, and in an alloy it also counts how the atoms share the space.", "Our own script averages the atoms' charges, and gives any maximum of the density on a bond between two like atoms of a non-metal or metalloid to those atoms."], "caution": "Some of these results are doubtful; see the notes after them.", "values": {"mean_charges_e": null}, "structure": {"cell": {"a": 3.487, "c": 41.404}, "sites": [["La", "6c", 0, 0, 0.4009], ["Sc", "3a", 0, 0, 0], ["Sc", "6c", 0, 0, 0.1973]], "relaxed_in": "r²SCAN", "starting_structure": "a calculated one from the Alexandria database"}, "ground_state": {"method": "r²SCAN", "program": "our DFT code", "energy_above_hull_meV_per_atom": 102, "magnetic_order": "antiferromagnetic"}, "notes_on_the_results": {"notes": ["A run for this analysis departs from the ground state's: a moment differs by 0.30 μB. So one of the two isn't converged, or they are in different states. For that reason its figures, which follow, don't count as the crystal's values.", "Bader charges, in e, as each element's mean: La −0.20 and Sc +0.13.", "Where an element's atoms differ, their charges by site are: Sc1 +0.18 and Sc2 +0.11.", "The atoms' regions have mean volumes, in Å³, of: La 34.1 and Sc 25.7.", "The remaining notes are on the crystal's structure and ground state.", "DFT often gives a metal weak moments that the real one lacks, so this one's may not be real."]}, "run_times": {"this_property": ["Our DFT code, r²SCAN single point with Bader charges, 2 runs (5 atoms, 675 k-points, spin-polarised): 5.9 to 17 min each on 4 vCPUs (Intel Xeon)."]}}